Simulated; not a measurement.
{"formula": "Pd2TiSn", "space_group": "Fm-3m", "property": "relaxed structure and ground state", "method": {"name": "MS2", "program": "VASP 6.6.1", "in_general": "The crystal is relaxed with density functional theory in VASP, a plane-wave PAW code, using MS2, a meta-GGA functional, with spin. DFT starts from a learned potential's guess (PET-MAD or PET-OMat) where that lies near the starting structure, and from the starting structure too where the guess goes far. A few collinear magnetic orders are tried wherever a moment survives, and the relaxation keeps the starting symmetry unless such an order lowers it. All this is at 0 K, for perfectly ordered crystals, without zero-point energy, spin–orbit coupling, a Hubbard U or long-range dispersion forces. VASP gives the energies, forces and stresses, and our own optimiser moves the atoms and the cell, with the stress corrected for the finite cutoff. In our tests, runs on one structure settled in states up to 0.17 eV per atom apart, and volumes were up to 8% too small."}, "values": {"volume_Å3_per_atom": 16.31, "density_g_per_cm3": 9.66, "formation_energy_eV_per_atom": -0.68, "band_gap_eV": 0.0, "magnetic_order": "none"}, "structure": {"cell": {"a": 6.39}, "sites": [["Pd", "8c", 0.25, 0.25, 0.25], ["Ti", "4a", 0, 0, 0], ["Sn", "4b", 0.5, 0.5, 0.5]], "relaxed_in": "MS2", "starting_structure": "a calculated one from the Materials Cloud three-dimensional crystals database, as copied in the data set Massive Atomic Diversity", "before_relaxation": {"space_group": "Fm-3m", "cell": {"a": 6.374}, "sites": [["Pd", "8c", 0.25, 0.25, 0.25], ["Ti", "4a", 0, 0, 0], ["Sn", "4b", 0.5, 0.5, 0.5]]}}, "notes_on_the_results": {"notes": ["Relaxed Pd₂TiSn: space group Fm-3m, 4 atoms in the primitive cell, 16.31 Å³ per atom, 9.66 g/cm³", "Neighbours: Pd has 4 Sn at 2.77 Å, 4 Ti at 2.77 Å and 6 Pd at 3.20 Å. Ti has 8 Pd at 2.77 Å and 6 Sn at 3.20 Å. Sn has 8 Pd at 2.77 Å and 6 Ti at 3.20 Å.", "Formation energy: −0.680 eV per atom, from fcc Pd (space group Fm-3m, ferromagnetic in MS2, unlike the real metal), hcp Ti (space group P6_3/mmc) and white Sn (space group I4_1/amd; MS2 puts this form 43 meV per atom lower than grey Sn).", "Magnetism: no moments. No lower state came from starting with parallel spins.", "Band gap (MS2): none, so it is a metal. The density of states at the Fermi level, averaged over about 0.1 eV, is 0.57 per eV per atom."]}, "run_times": {"this_calculation": ["VASP, MS2 single point, 3 runs (4 atoms, light settings): from 40 s (7×7×7 k-mesh) to 87 s (7×7×7 k-mesh, spin-polarised) on 4 vCPUs, summing to 3.4 min.", "The learned potential PET-OMat, finite-difference Hessian to precondition DFT's relaxation, 2 runs (4 atoms): 10 to 12 s each on 4 vCPUs.", "VASP, MS2 relaxation (4 atoms, 7×7×7 k-mesh, 3 steps): 2.5 min on 4 vCPUs (AMD EPYC).", "VASP, MS2 relaxation (4 atoms, 12×12×12 k-mesh, 3 steps): 4.6 min on 16 vCPUs (AMD EPYC).", "VASP, MS2 single point with band energies (4 atoms, 9×9×9 k-mesh, bands at 72 k-points): 3.9 min on 4 vCPUs (AMD EPYC).", "Together these used 1.9 vCPU-hours."]}}